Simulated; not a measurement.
{"formula": "WPt4Cu", "space_group": "C2/m", "property": "orbital make-up of the electronic states", "method": {"name": "r²SCAN, with Löwdin's projections of the states", "program": "our DFT code", "known_error": "In our tests on 61 crystals, our DFT code and VASP agreed within 0.05 eV on a centre and 1 point on a share nine times in ten, but another choice of orbitals often changes a share by 10 to 60% of itself, and typically moves a centre by 0.1 eV, or by 0.3 for an early metal's d and 0.7 for a metal's p."}, "notes": ["Our DFT code projects the states on free atoms' orbitals, made orthogonal by Löwdin's method, and our own script averages over energy, so counts and shares are approximate.", "A shell's centre is the mean energy of the middle 80% of its filled states, over all its element's atoms, and its marks are the means around their 10% and 90% points. Its count includes its share of the bonds, so a formally empty shell has one too.", "Energies are from the Fermi level, and states are counted down to −12 eV, or −17 for W 5d. A shell may have gaps between its marks, so its centre is a mean and needn't be a level. Weight in a distant band can pull a mark far out, and the centre too.", "Densities of states are of both spins, and are converged to about 5%, except beside narrow peaks and in dips. Those at the Fermi level are averaged over about 0.1 eV, so beside a steep edge they take in its tail.", "The rest of the states lies in shells that aren't named, such as most elements' outer s, or in no orbital, as between the atoms. Most metals' empty p shells aren't projected on, so their neighbours' counts and shares take in part of that weight.", "These states are calculated without spin–orbit coupling, which would split Pt 5d and W 5d."], "structure": {"cell": {"a": 11.967, "b": 2.754, "c": 5.518, "beta": 103.06}, "sites": [["W", "2a", 0, 0, 0], ["Pt", "4i", 0.342, 0, 0.1728], ["Pt", "4i", 0.3422, 0, 0.6675], ["Cu", "2c", 0, 0, 0.5]], "relaxed_in": "r²SCAN", "starting_structure": "a calculated one from the Alexandria database"}, "values": {"filled_shells": {"W 5d": {"electrons_per_atom": 4.8, "centre_eV": -3.84, "lower_mark_eV": -6.6, "upper_mark_eV": -0.7}, "Pt 5d": {"electrons_per_atom": 8.9, "centre_eV": -3.77, "lower_mark_eV": -6.3, "upper_mark_eV": -1.2}, "Cu 3d": {"electrons_per_atom": 9.7, "centre_eV": -2.81, "lower_mark_eV": -4.7, "upper_mark_eV": -1.3}}, "states_at_the_fermi_level_per_eV_per_atom": 0.53, "mean_states_per_eV_per_atom_in_ranges_from_the_fermi_level": {"−1.5 to 0 eV": 0.85, "−0.3 to 0 eV": 0.55, "0 to 0.3 eV": 0.59, "0 to 1.5 eV": 0.62}, "shares_at_the_fermi_level_percent": {"Pt 5d": 52, "W 5d": 26, "Cu 3d": 6, "the rest": 17}, "states_at_the_fermi_level_per_eV_per_atom_of_its_element": {"W 5d": 0.82, "Pt 5d": 0.41, "Cu 3d": 0.18}}, "ground_state": {"method": "r²SCAN", "program": "our DFT code", "energy_above_hull_meV_per_atom": 58, "magnetic_order": "none"}, "notes_on_the_results": {"notes": ["Within 1.5 eV of the Fermi level the density of states, per eV and atom and averaged over about 0.1 eV, is highest (1.24) at −1.00 eV. Within 1.5 eV of the Fermi level it is lowest (0.33) at the upper end of that range."]}, "run_times": {"this_property": ["Our DFT code, r²SCAN single point with density of states (6 atoms, 1,183 k-points, 6,912-point k-mesh for the density of states): 51 s on 16 vCPUs (AMD EPYC)."]}}